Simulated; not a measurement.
{"formula": "GeTaTe4", "space_group": "Cmc2_1", "property": "plasma frequency and Fermi velocity", "method": {"name": "r²SCAN+rVV10", "program": "The DFT code and BoltzTraP2 26.3.1", "known_error": "In our tests on 28 metals, its plasma frequencies missed the measured ones by 13% in the median and were mostly too high, most of all in the magnets Fe and FeSn, at 1.7 and 2.6 times the measured."}, "notes": ["BoltzTraP2 interpolated the bands from 327 irreducible k-points. The sums over the Fermi surface are at 300 K, without spin–orbit coupling. The plasma frequency is Drude's, unscreened. All electrons are taken to have one mean free path λ, which isn't calculated. Correlations that make electrons heavier are left out."], "values": {"plasma_frequency_eV": 2.1, "rms_fermi_velocity_1e5_m_per_s": 3.04, "resistivity_times_mean_free_path_1e-16_ohm_m2": 37.4, "lowest_plasma_frequency_eV": 1.59, "highest_plasma_frequency_eV": 2.57, "resistivity_times_mean_free_path_along_best_axis_1e-16_ohm_m2": 27.1, "resistivity_times_mean_free_path_along_worst_axis_1e-16_ohm_m2": 58.2}, "structure": {"cell": {"a": 3.827, "b": 16.285, "c": 10.9}, "sites": [["Ge", "4a", 0, 0.2325, 0], ["Ta", "4a", 0, 0.3502, 0.183], ["Te", "4a", 0, 0.0259, 0.738], ["Te", "4a", 0, 0.1144, 0.4955], ["Te", "4a", 0, 0.2729, 0.7599], ["Te", "4a", 0, 0.3795, 0.4558]], "relaxed_in": "r²SCAN+rVV10", "starting_structure": "a calculated one from the Alexandria database"}, "ground_state": {"method": "r²SCAN+rVV10", "program": "dft", "energy_above_hull_meV_per_atom": 53, "magnetic_order": "none"}, "notes_on_the_results": {"notes": ["The plasma frequency is 2.57 eV along c, 2.03 along a and 1.59 along b, with a root mean square of 2.10. On their own k-mesh, these sums have 0.52 states per eV and atom at the Fermi level.", "The resistivity times λ is 27.1 × 10⁻¹⁶ Ω m² along c, 38.2 along a and 58.2 along b, with a harmonic mean of 37.4."]}, "run_times": {"this_property": ["r²SCAN+rVV10 single point with band energies, 5 runs (12 atoms, 144 k-points): from 13 s (bands at 54 k-points) to 73 s (bands at 320 k-points) on 16 vCPUs, summing to 3.2 min.", "BoltzTraP2, band interpolation and Boltzmann transport, 3 runs (12 atoms): from 3 s (4 bands, 54 irreducible k-points) to 3 s (5 bands, 327 irreducible k-points) on 4 vCPUs (AMD EPYC), summing to 9 s.", "Together these used 52 vCPU-minutes."]}}